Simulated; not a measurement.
{"material": "amorphous Hf₄₉Si₂₆La₂₅ oxide", "nominal_atomic_percent": {"Hf": 17.04, "La": 8.7, "O": 65.22, "Si": 9.04}, "how_its_cells_were_made": "The learned potential PET-MAD-S 1.6 cooled 6 melts of about 100 atoms (starting temperature 4400 to 4500 K) at 96 to 99 K/ps, with its pressure corrected to DFT's, to 45% of their starting temperature, and then to 300 K in a few ps. VASP, in r²SCAN+rVV10 without spin, then relaxed each glass's atoms and volume at 0 K. Springs kept the hot anions from pairing. So fast a quench leaves more disorder than a real glass has, and the composition may really crystallise or unmix.", "cells": 6, "density": {"method": "The volume that VASP's r²SCAN+rVV10 gave after the learned potential's quench.", "known_error": "It was 4% from the measured density (root mean square) in 45 oxide glasses and dense films.", "g_per_cm3": 6.83}, "thermal_conductivity": {"method": "Calculated by the harmonic theory of Allen and Feldman, in r²SCAN+rVV10 without spin, by our plane-wave PAW DFT code. That relaxed each cell's atoms again at its volume, to 0.003 eV/Å, and found its force constants by perturbation theory, at 500 eV and Γ. They were interpolated to 4×4×4 wavevectors, with the long-ranged forces of the Born charges. A mode's diffusivity sums its couplings to the others by the heat flux, and we gave that sum's delta function a Gaussian's standard deviation of 1.1 to 1.2 meV, which is four spacings of the lower half of the modes. The modes have Bose–Einstein statistics, and the structure is frozen at every temperature. Anharmonicity, the long free paths of sound waves, any electrons' heat and a film's interfaces are left out.", "known_error": "It usually reads low, and it failed its check on films. For about 55 bulk oxide glasses at room temperature, it gave a median 0.8 of the measured value, and 0.65 to 1.1 for eight in ten. About a quarter of those were measured as diffusivities, which we multiplied by our own heat capacities. For 19 oxide and nitride films the median was 0.8 too, but that range was 0.5 to 1.6, and it predicted the changes between one laboratory's films no better than assuming none. In–Zn and In–Ga–Zn oxides read 0.45 to 0.75, and no oxide of Hf or Zr could be checked. Other temperatures are nearly unchecked, and the cold values can be much lower still, as Si₃N₄'s was at 100 K.", "numerical_tests": "In tests on three to fourteen oxide cells each, other k-points, a higher cutoff or HSE06 moved the value at 300 K by under 2%. Twice the atoms moved Al₂O₃'s by 2%, and SiO₂'s by −1 ± 8%. VASP's force constants, with our own sum, agreed within 3% in two cells.", "cautions": ["Some of these results are doubtful; see the notes after them."], "at_300_k_w_per_m_k": 0.669, "its_standard_error_over_the_cells": 0.005, "by_cell_at_300_k_w_per_m_k": {"1": 0.663, "2": 0.648, "3": 0.67, "4": 0.673, "5": 0.678, "6": 0.683}, "thermal_diffusivity_at_300_k_mm2_per_s": 0.298, "by_temperature_w_per_m_k": {"100 K": 0.354, "150 K": 0.474, "200 K": 0.561, "250 K": 0.624, "300 K": 0.669, "400 K": 0.727, "500 K": 0.76, "600 K": 0.78}, "notes_on_the_results": {"cautions": ["In cells 4 and 6, some interpolated modes away from Γ are imaginary, and are left out."]}}, "minimum_thermal_conductivity": {"method": "Cahill and Pohl's formula, for comparison, with the speeds of sound from Voigt's averages of VASP's r²SCAN+rVV10 elastic constants. For those a learned potential proposed how the ions follow a strain.", "known_error": "For about 75 oxides and nitrides, the value at 300 K was a median 1.0 times the measured one, and 0.7 to 1.6 for eight in ten. Such cells' Young's moduli average about a fifth under the measured ones, so the speeds are probably a tenth low.", "longitudinal_and_transverse_speeds_km_per_s": [4.66, 2.4], "at_300_k_w_per_m_k": 0.85, "at_high_temperature_w_per_m_k": 0.93}, "thermodynamics": {"method": "Our harmonic sums over the same r²SCAN+rVV10 modes of our DFT code, at constant volume.", "known_error": "They weren't checked against measurements. They leave out anharmonicity, expansion, the glass transition and the configurational entropy.", "heat_capacity_j_per_g_k": {"100 K": 0.143, "150 K": 0.209, "200 K": 0.26, "250 K": 0.299, "300 K": 0.328, "400 K": 0.368, "500 K": 0.392, "600 K": 0.407}, "vibrational_entropy_at_300_k_j_per_k_and_mole_of_atoms": 20.0, "zero_point_energy_mev_per_atom": 73.3}, "vibrations": {"method": "Our sums over the same harmonic r²SCAN+rVV10 modes and Allen–Feldman diffusivities of our DFT code, with the cells pooled. A participation ratio is 1 where all atoms share a mode's energy equally.", "known_error": "They weren't checked against measurements. In four cells of various glasses, VASP's wavenumbers agreed within about 5 cm⁻¹ (root mean square). So small a cell describes the lowest band poorly, and overstates a localised mode's participation ratio.", "columns": ["per cent of the modes", "their mean diffusivity in mm²/s", "per cent of the conductivity at 300 K", "their mean participation ratio at Γ", "per cent of the infrared intensity at Γ, by the Born charges of every cell"], "by_wavenumber_per_cm": {"0 to 100": [10.9, 0.505, 25.0, 0.21, 1.3], "100 to 200": [18.4, 0.322, 26.1, 0.3, 6.4], "200 to 300": [14.8, 0.241, 14.5, 0.36, 14.9], "300 to 400": [13.3, 0.253, 12.3, 0.32, 16.8], "400 to 500": [11.9, 0.266, 10.0, 0.31, 16.0], "500 to 600": [10.9, 0.261, 7.6, 0.3, 12.3], "600 to 700": [5.3, 0.222, 2.6, 0.19, 4.7], "700 to 800": [3.3, 0.08, 0.5, 0.1, 3.8], "800 to 900": [4.2, 0.083, 0.4, 0.09, 7.8], "900 to 1000": [4.8, 0.128, 0.6, 0.1, 10.4], "1000 to 1100": [2.1, 0.158, 0.3, 0.07, 5.3], "1100 to 1200": [0.1, 0.098, 0.0, 0.03, 0.2]}}, "dielectric_response": {"method": "Perturbation theory in r²SCAN+rVV10 by our DFT code, on a shifted 2×2×2 mesh, with the ions' part from the harmonic modes at Γ. One soft mode can dominate that part in a cell, so these are medians over every cell.", "known_error": "These weren't themselves checked against measurements. In 356 oxide cells both constants were a median 2% above those of a method in VASP, whose static constant erred by about 25% against measured oxides. That one was 1.6 to 1.8 times too high for five of nine films with much La or Zr, and only 0.4 to 0.6 of the four highest measured constants, those of Nb₂O₅, SrTa₂O₆, LaLuO₃ and a bismuth borate.", "electronic_dielectric_constant": 3.74, "static_dielectric_constant": 17.6, "mean_born_charges_e": {"Hf": 4.8, "La": 4.18, "O": -2.27, "Si": 3.4}}, "run_times": ["r²SCAN+rVV10 relaxation, perturbation theory with a field and Allen–Feldman sums in our DFT code, 6 runs (98 to 103 atoms): 599 to 821 s each on 16 vCPUs (AMD EPYC)."]}